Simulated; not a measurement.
{"formula": "HoAu2", "space_group": "I4/mmm", "property": "relaxed structure and ground state", "method": {"name": "RPBE", "program": "our DFT code", "in_general": "The crystal is relaxed with density functional theory in our DFT code, a plane-wave PAW code, using RPBE, a GGA functional, with spin. DFT starts from a learned potential's guess (PET-MAD or PET-OMat) where that lies near the starting structure, and from the starting structure too where the guess goes far. A few collinear magnetic orders are tried wherever a moment survives, and the relaxation keeps the starting symmetry unless such an order lowers it. All this is at 0 K, for perfectly ordered crystals, without zero-point energy, spin–orbit coupling, a Hubbard U or long-range dispersion forces.", "caveats": ["Holding 4f in the core can leave false steps in formation energy against La and Lu, which keep it in the valence. We haven't measured them in RPBE. A frozen 4f shell overstates the lanthanides' contraction. In our r²SCAN tests against measured cells, insulators' volumes were typically 2% too large with Pr or Nd and 1 to 2% too small with Dy to Tm, against 0.5% too large with Y, La or Lu.", "Our PAW files hold the 4f electrons of Ho in the core, as those of a trivalent ion, so its 4f moments and levels are left out unless a method treats that shell by name."]}, "notes": ["Ho is calculated as trivalent, with its 4f electrons held in the core, so their moment and levels are left out. Its PAW file is pslibrary's, regenerated by Quantum ESPRESSO 7.5's atomic code with an added f projector that was set by agreement with VASP.", "Holding 4f in the core can leave false steps in formation energy against La and Lu, which keep it in the valence. We haven't measured them in RPBE. A frozen 4f shell overstates the lanthanides' contraction. In our r²SCAN tests against measured cells, insulators' volumes were typically 2% too large with Pr or Nd and 1 to 2% too small with Dy to Tm, against 0.5% too large with Y, La or Lu."], "values": {"volume_Å3_per_atom": 21.63, "density_g_per_cm3": 14.3, "formation_energy_eV_per_atom": -0.871, "band_gap_eV": 0.0, "magnetic_order_without_4f_moments": "none"}, "structure": {"cell": {"a": 3.773, "c": 9.116}, "sites": [["Ho", "2a", 0, 0, 0], ["Au", "4e", 0, 0, 0.3359]], "relaxed_in": "RPBE", "starting_structure": "a measured one from the Crystallography Open Database", "before_relaxation": {"space_group": "I4/mmm", "cell": {"a": 3.677, "c": 8.94}, "sites": [["Ho", "2a", 0, 0, 0], ["Au", "4e", 0, 0, 0.333]]}}, "measured": ["Measured at an unlisted temperature: a = 3.677 Å and c = 8.940 Å (Atoji, The Journal of Chemical Physics, 1972; COD 1510419). The relaxed volume is 7.4% larger. In the measured cell, the relaxed fractional coordinates put every atom within 0.03 Å of its measured place."], "notes_on_the_results": {"notes": ["Relaxed HoAu₂: space group I4/mmm, 3 atoms in the primitive cell, 21.63 Å³ per atom, 14.30 g/cm³", "Neighbours: Ho has 10 Au at 3.06 Å. Au has 5 Au (1 at 2.99 and 4 at 3.09 Å) and 5 Ho at 3.06 Å. The shortest Ho–Ho distance is 3.77 Å.", "Formation energy: −0.871 eV per atom, from hcp Ho (space group P6_3/mmc) and fcc Au (space group Fm-3m).", "Magnetism: no moments. No lower state came from starting with parallel spins. Ho's 4f moment is left out, since its 4f electrons are held in the core.", "Band gap (RPBE): none, so it is a metal. The density of states at the Fermi level, averaged over about 0.1 eV, is 0.36 per eV per atom."]}, "run_times": {"this_calculation": ["Our DFT code, RPBE single point, 4 runs (3 atoms): from 2 s (147 k-points, spin-polarised) to 4 s (512 k-points, spin-polarised, light settings) on 4 vCPUs (AMD EPYC), summing to 10 s.", "Our DFT code, RPBE relaxation, 2 runs (3 atoms): 8 s (600 k-points, 6 steps) and 21 s (3,888 k-points, 4 steps) on 4 vCPUs (AMD EPYC).", "Our DFT code, RPBE single point with band energies (3 atoms, 864 k-points, bands at 278 k-points): 5 s on 4 vCPUs (AMD EPYC).", "Together these used 2.9 vCPU-minutes."]}}